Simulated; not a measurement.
{"step": "NiCp(NO)* → Ni(NO)* + (Cp)*", "covered_by": "Cl*, 9 in the cell, or 7.8 a nm²", "abbreviations": {"Cp": "cyclopentadienyl, C5H5"}, "face": "NiSi₂(111)", "about": "Part of a network of reactions for the thermal atomic layer deposition of NiSi2 on itself. The slab was cut from the crystal at rev-vdW-DF2's lattice (a = 5.437 Å), and is 10.9 Å thick, with its lowest 50% of atoms held and Si outermost. In rev-vdW-DF2 it had the lowest surface energy of 18 endings of 9 low-index faces that aren't polar, each in its smallest cell, at chemical potentials midway between those of the film's equilibria with its two neighbouring solids. In rev-vdW-DF2's tests of this slab with Cl, CO and an adatom, a finer k-mesh than the energies' moved an energy of adsorption by up to 0.02 eV (2.5%), a wider cell (where the site was the same) by 0.009 eV (1.1%), and more held layers by 0.01 eV (1.2%), where the percentages are of those energies' mean size.", "method": "Plane-wave PAW DFT in our DFT code. rev-vdW-DF2 made the structures and vibrations, from starts that learned potentials proposed, and r²SCAN+rVV10, optB88-vdW and RPBE are single points on those structures. optB88-vdW is close kin to rev-vdW-DF2, so their agreement shows little. RPBE has no dispersion, so it binds large fragments too weakly, to the slab and to each other. A star marks what is adsorbed. Energies are electronic, with no zero-point energy unless they say so. PET-MAD ran with D3 dispersion. The slab is Ni36Si72, with its lowest 54 atoms held, in a cell of 1.15 nm² by 30 Å, with a dipole correction. Its k-mesh is 2×2 shifted for structures and 3×3 shifted for energies, which are extrapolated from a Gaussian smearing of 0.2 eV. Each energy had a search for lower electronic states. rev-vdW-DF2's also tested for a magnet, and the other methods have spin only where it found one. In a bond or a structure the slab's atoms are marked (s) and the layer's (l), and z is from the slab's highest atom under the layer alone. Atoms count as bonded within 1.22 times the sum of their covalent radii plus 0.1 Å, and hollows of different stacking aren't told apart. Wavenumbers are with the slab held still, so by the reduced mass the stretch of a bond to one of its atoms is too low, by up to about half where that atom is much the lighter. The layer is held still too, so the stretch of a heavy atom's bond to one of its light atoms can be several times too low. The layer's copies are spectators, and whatever the equation names is added to them. Every structure has that same count, which stay whole on the slab but are arranged anew, and its energy is taken against the layer alone, as its own search arranged it, which needn't be the lowest way. What is added can squeeze the spectators into the rest of a small cell, which can cost more than on a wide face at this coverage. Only a metal atom that is added, bare or in a complex, may bond to spectators, and not if one of its ligands is their like. Any other bond to one counts as another species, and so as another step. Whether such a layer would form, or last at a process's temperature, isn't tested here. Each reactant and product is at its lowest found, in a cell of its own with the whole layer. But NiCp(NO)* was sought by landing the free molecule, so a lower form may lie behind a barrier. A path may pass through such a form, and the values still count from the given one.", "the_layer_alone_in_rev-vdW-DF2": {"copies_by_their_bonds": {"Cl to 1 Si": 9}}, "search": "The learned potential PET-MAD began 64 scans, tried tops in 64 further arrangements of the spectators, and refined the lowest. A further search put DFT's top on the clean face among the spectators. DFT tried only the lowest few paths, and a lower one may exist. Moves between sites, of the spectators too, are taken to be faster than the step.", "known_errors": ["Against 15 barriers of small molecules on Ru, Rh, Ir and NiAl, derived from measurements (three are those of functionals that match molecular beams, one of them RPBE), the mean absolute error was 0.41 eV (46% of the mean size) in rev-vdW-DF2, 0.50 (55%) in r²SCAN+rVV10, 0.35 (39%) in optB88-vdW and 0.16 (18%) in RPBE. On average rev-vdW-DF2 put the 7 from the gas 0.56 eV (77%) too low, the 5 splittings on the surface 0.29 eV (31%) too low and the 3 recombinations 0.28 eV (22%) too high. In rev-vdW-DF2, 29 differences between them of over 0.2 eV (0.87 on average) were 58% off, and 86% had the right sign. So rev-vdW-DF2 missed our pass mark (0.2 eV and 25%, with differences under 50% off and 85% right in sign). RPBE met it. Trends between faces are barely tested. No measured case had a halogen, a precursor or a large ligand, or was on Mo or a silicide.", "In all 26 whole reactions that were checked against tabulated enthalpies (of metal halides, carbonyls and RuO₄), all four methods put the way from the gaseous precursor to the film too far uphill, by a mean 1.6 to 1.9 eV a molecule (47% to 57% of the mean size). Their spread doesn't show this error, and how it's shared among the steps is unknown.", "That check is of clean faces. Among spectators only two values were checked, water's binding among O on Ru and CO's barrier to burning among O on Rh (with 0.44 of a layer, against the measured 0.5), and the mean absolute error was 0.18 eV (20% of the mean size) in rev-vdW-DF2, 0.33 (37%) in r²SCAN+rVV10, 0.18 (21%) in optB88-vdW and 0.27 (30%) in RPBE. These are too few for a pass.", "A lower arrangement may exist. A fragment that is no step's reactant has seldom had such a start.", "Of 161 random states and tops on covered faces, a search twice as long from another seed found one lower by over 0.1 eV for 29 (18%), by 1.12 eV at most, and only a higher one for 25. It found one for 1 of the 2 that had none.", "In 14 random cases with no spin in the narrower cells, VASP's r²SCAN+rVV10 gave the saddles' heights over their two ends within 0.008 eV of this program's on average (1.0% of their mean size), and 0.04 eV at worst."], "outcome": "On the lowest proposed path DFT couldn't converge this step's saddle, so the barrier is only an estimate, which may be too high or too low. The top is no stationary point: DFT relaxed it with its reacting coordinates held where PET-MAD's path was highest, and with springs on any other bond within the adsorbate that was about to part. Its distances from the slab were held too, as a first relaxation slid away from that point or was otherwise unsound. ", "top_above_the_reactants_eV": {"clean": {"rev-vdW-DF2": 0.23, "r²SCAN+rVV10": 0.38, "optB88-vdW": 0.29, "RPBE": 0.17}}, "top_above_the_free_molecule_eV": {"clean": {"rev-vdW-DF2": -1.31, "r²SCAN+rVV10": -1.46, "optB88-vdW": -1.43, "RPBE": -0.02}}, "in_rev-vdW-DF2": {"apart": {"NiCp(NO)*": "it lies clear of the slab"}, "at_the_top": {"bonds_to_the_slab_Å": {"Ni1–Si(s)": [2.12, 2.35, 2.4, 2.51], "Ni1–Ni(s)": [2.46, 2.52, 2.53], "C4–Si(s)": [2.08], "N12–Si(s)": [1.78], "N12–Ni(s)": [1.87], "O13–Si(s)": [1.7]}, "own_bonds_Å": {"C2–C4": 1.48, "C4–C6": 1.5, "C6–C8": 1.37, "C2–C10": 1.37, "C8–C10": 1.44, "Ni1–N12": 2.03, "N12–O13": 1.41}, "bader_charge_e": -2.29, "bader_charges_e": {"Ni1": -0.14, "C2": -0.05, "C4": -0.49, "C6": -0.06, "C8": -0.03, "C10": -0.02, "N12": -0.89, "O13": -0.93}, "work_function_eV": {"the_layer_alone": 5.79, "with_it": 5.45}, "wavenumbers_cm-1": "64 102 111 135 150 185 204 227 243 259 357 422 540 597 599 706 719 731 789 798 870 880 899 916 937 959 1026 1083 1107 1168 1265 1375 1408 1523 3036 3117 3131 3199 3221", "to_the_nearest_spectators_Å": ["H5–Cl(l) 2.26", "H7–Cl(l) 2.41", "H3–Cl(l) 2.46"]}}, "notes": ["NiCp(NO)* is bound differently on the clean face (Ni to 1 Si; N to 1 Ni and 1 Si; O to 1 Si), so the two faces' values are of unlike states.", "In RPBE the reactant lies above the free molecule at this structure, so barriers and rates from that state mean little there."], "doubts": ["The barrier to getting through the layer from the gas has no estimate here, and may be what limits this step.", "Some of these results are doubtful; see the notes after them."], "notes_on_the_results": {"doubts": ["In rev-vdW-DF2 1 of 4 starts of NiCp(NO)* didn't stay as they were. The lowest of those moved an atom of the surface by 1.9 Å, 0.13 eV below the given state, which may be short-lived.", "The top, with the layer, moves an atom of the slab by about 1.8 Å, so it doesn't simply lie on the face as that was cut.", "Another path has a saddle in rev-vdW-DF2, at +1.47 eV from this top."]}, "run_times": ["a search for a fragment's layers with the learned potential PET-MAD (126 atoms): 3,204 s on 16 vCPUs (AMD EPYC).", "anneals by molecular dynamics, and relaxations with a learned potential, and not DFT (117 atoms): 28 s on one shared H100.", "relaxations with a learned potential, and not DFT (117 atoms): 1 s on one shared H100.", "rev-vdW-DF2 relaxation of a slab in our DFT code, 2 runs (117 atoms): 87 to 90 s each on 16 vCPUs (AMD EPYC).", "rev-vdW-DF2 single point on a slab in our DFT code, with a search for lower electronic states, 4 runs (117 to 130 atoms): 42 to 951 s each on 16 vCPUs (AMD EPYC, Intel Xeon).", "a search for a fragment's poses with the learned potential PET-MAD (121 atoms): 2,072 s on 16 vCPUs (Intel Xeon).", "a search for a step's saddles with the learned potential PET-MAD, 3 runs (121 to 130 atoms): 1,077 to 5,122 s each on 16 vCPUs (AMD EPYC).", "a search for a fragment's poses among spectators with the learned potential PET-MAD (130 atoms): 1,719 s on 16 vCPUs (AMD EPYC).", "rev-vdW-DF2 search for a saddle and its ends in our DFT code, with the learned potential PET-MAD choosing the steps, 2 runs (130 atoms): 1,156 to 1,608 s each on 16 vCPUs (AMD EPYC).", "r²SCAN+rVV10 single point on a slab in our DFT code, with a search for lower electronic states, 2 runs (117 to 130 atoms): 213 to 245 s each on 16 vCPUs (AMD EPYC).", "optB88-vdW single point on a slab in our DFT code, with a search for lower electronic states, 2 runs (117 to 130 atoms): 77 to 249 s each on 16 vCPUs (AMD EPYC, Intel Xeon).", "RPBE single point on a slab in our DFT code, with a search for lower electronic states, 2 runs (117 to 130 atoms): 54 to 187 s each on 16 vCPUs (AMD EPYC, Intel Xeon).", "rev-vdW-DF2 relaxation of a held top in our DFT code, with the learned potential PET-MAD choosing the steps (130 atoms): 89 s on 16 vCPUs (AMD EPYC).", "rev-vdW-DF2 force constants of an adsorbate by finite differences in our DFT code, 3 runs (130 atoms): 585 to 711 s each on 16 vCPUs (AMD EPYC)."]}